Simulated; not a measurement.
{"formula": "C13H10F3NO2", "space_group": "P-1", "property": "Bader charges", "method": {"name": "r²SCAN+rVV10, with Bader's analysis of the density", "program": "our DFT code", "known_error": "In our tests on over 100 crystals, our DFT code's and VASP's mean charges of an element differed by 0.01 e in the median, and by about 0.3 e at most, in perchlorates, where our DFT code's match a calculation with all the electrons."}, "notes": ["Sites are numbered by element in the order of the structure's list, and are given only where an element's atoms differ by 0.05 e or more.", "A Bader charge is not an oxidation state: in a salt it's usually smaller, and in an alloy it also counts how the atoms share the space.", "Our own script averages the atoms' charges, and gives any maximum of the density on a bond between two like atoms of a non-metal or metalloid to those atoms."], "caution": "The crystal's structure or ground state is in some doubt; see the notes after the results.", "structure": {"cell": {"a": 4.568, "b": 10.524, "c": 11.766, "alpha": 112.09, "beta": 97.17, "gamma": 88.79}, "sites": [["C", "2i", 0.0493, 0.3868, 0.2068], ["C", "2i", -0.0197, 0.474, 0.6947], ["C", "2i", 0.1176, 0.7702, 0.3908], ["C", "2i", 0.1632, 0.6412, 0.2993], ["C", "2i", 0.16, 0.4607, 0.6068], ["C", "2i", 0.2088, 0.3285, 0.5167], ["C", "2i", 0.2357, 0.8902, 0.3927], ["C", "2i", 0.3487, 0.987, 0.8034], ["C", "2i", 0.3402, 0.6405, 0.2088], ["C", "2i", 0.3617, 0.2423, 0.8918], ["C", "2i", 0.4197, 0.1137, 0.9207], ["C", "2i", 0.4023, 0.8873, 0.2993], ["C", "2i", 0.4596, 0.7584, 0.207], ["H", "2i", 0.1091, 0.9759, 0.7755], ["H", "2i", 0.126, 0.2443, 0.8608], ["H", "2i", 0.1956, 0.9871, 0.464], ["H", "2i", 0.2845, 0.1109, 0.9901], ["H", "2i", 0.2807, 0.5464, 0.6036], ["H", "2i", 0.4207, 0.8943, 0.818], ["H", "2i", 0.3809, 0.5441, 0.1362], ["H", "2i", 0.414, 0.3351, 0.974], ["H", "2i", 0.3485, 0.8859, 0.0413], ["H", "2i", 0.5523, 0.9035, 0.6405], ["O", "2i", 0.0541, 0.2185, 0.519], ["O", "2i", 0.375, 0.3022, 0.4376], ["N", "2i", 0.4972, 0.9945, 0.7037], ["F", "2i", 0.0763, 0.6165, 0.9053], ["F", "2i", 0.0812, 0.7138, 0.7731], ["F", "2i", 0.3328, 0.3526, 0.1946]], "relaxed_in": "r²SCAN+rVV10", "starting_structure": "a measured one from the Crystallography Open Database"}, "values": {"mean_charges_e": {"C": 0.37, "H": 0.09, "O": -1.2, "N": -1.29, "F": -0.68}, "charges_of_unlike_sites_e": {"C1": 1.85, "C2": -0.01, "C3": 0.47, "C4": 0.03, "C5": 0.02, "C6": 1.5, "C7": 0.02, "C8": 0.38, "C9": -0.02, "C10": 0.03, "C11": 0.03, "C12": 0.51, "C13": 0.0, "H1": 0.03, "H2": 0.04, "H3": 0.09, "H4": 0.01, "H5": 0.14, "H6": 0.05, "H7": 0.06, "H8": 0.02, "H9": 0.0, "H10": 0.48, "O1": -1.17, "O2": -1.23}, "mean_basin_volumes_Å3": {"C": 8.3, "H": 6.0, "O": 15.8, "N": 13.7, "F": 14.5}}, "ground_state": {"method": "r²SCAN+rVV10", "program": "our DFT code", "energy_above_hull_meV_per_atom": 259, "magnetic_order": "none"}, "notes_on_the_results": {"notes": ["The remaining notes are on the crystal's structure and ground state.", "The crystal's relaxation moved far from the starting structure.", "Its volume ends 8% smaller than in the measured structure from which it began. The calculation leaves out thermal and zero-point expansion.", "In our tests on crystals of molecules, so narrow a gap in r²SCAN+rVV10 was typically 25 to 40% narrower than HSE06's, which may itself be too narrow."]}, "run_times": {"this_property": ["Our DFT code, r²SCAN+rVV10 single point with Bader charges (58 atoms, 72 k-points): 37 s on 16 vCPUs (AMD EPYC)."]}}